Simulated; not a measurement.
{"formula": "KHSe3", "space_group": "P-1", "property": "effective masses", "method": {"name": "r²SCAN+rVV10 without spin–orbit coupling or phonons, as the bare bands' conductivity masses, averaged over each edge's carriers at 300 K", "program": "The DFT code and BoltzTraP2 26.3.1", "known_error": "In our tests against HSE06 with spin–orbit coupling, r²SCAN's mean masses were 8% off for the electrons of 12 semiconductors and 13% off for the holes of nine, which were mostly too light."}, "notes": ["A carrier's mass is the harmonic mean over directions.", "The distance to the next band is the least at one k-point, among the states within 0.1 eV of the edge.", "Coordinates of k are in the reciprocal axes of the conventional cell.", "The remaining notes are on the crystal's structure and ground state.", "The gap in r²SCAN+rVV10 is typically 20 to 30% too narrow, by our tests."], "caution": "Some of these results are doubtful; see the notes after them.", "values": {"electron_mass_mₑ": 0.42, "electron_masses_by_direction_mₑ": {"along [1−11]": 0.16, "at 18° from [1−1−1]": 1.0, "at 8° from [110]": 7.8}, "electron_mass_within_layers_mₑ": 0.42, "electron_density_of_states_mass_mₑ": 1.5, "effective_density_of_conduction_states_at_300_K_per_cm3": 4.5e+19, "conduction_bottom_at": "near k = (−0.39, 0.26, 0.18)", "distance_to_the_next_conduction_band_eV": 0.96, "hole_mass_mₑ": 2.2, "hole_masses_by_direction_mₑ": {"at 12° from [01−1]": 1.2, "at 9° from [1−1−1]": 2.4, "at 11° from [110]": 10}, "hole_mass_within_layers_mₑ": 2.9, "hole_density_of_states_mass_mₑ": 3.9, "effective_density_of_valence_states_at_300_K_per_cm3": 2e+20, "valence_top_at": "zone-boundary point k = (0.5, 0, 0.5)", "distance_to_the_next_valence_band_eV": 0.4}, "structure": {"cell": {"a": 6.426, "b": 6.313, "c": 6.686, "alpha": 89.27, "beta": 78.37, "gamma": 89.2}, "sites": [["K", "2i", 0.2089, 0.2053, -0.0148], ["H", "2i", 0.3069, 0.0327, 0.5287], ["Se", "2i", 0.1786, 0.8385, 0.5717], ["Se", "2i", 0.2846, 0.7037, 0.0915], ["Se", "2i", 0.4183, 0.6314, 0.7368]], "relaxed_in": "r²SCAN+rVV10", "starting_structure": "a calculated one from the Alexandria database"}, "ground_state": {"method": "r²SCAN+rVV10", "program": "dft", "energy_above_hull_meV_per_atom": 50, "magnetic_order": "none"}, "notes_on_the_results": {"notes": ["HSE06 puts the valence top at zone-boundary point k = (0, 0.5, 0), so the holes' masses may differ from these.", "The remaining notes are on the crystal's structure and ground state.", "Started from a learned potential's guess instead, DFT relaxes the crystal into another form, with space group P-1 and 26.65 Å³ per atom, which is 5 meV per atom lower."]}, "run_times": {"this_property": ["r²SCAN+rVV10 single point with band energies, 5 runs (10 atoms, 36 k-points): from 12 s (bands at 101 k-points) to 28 s (bands at 320 k-points) on 16 vCPUs (Intel Xeon), summing to 83 s.", "r²SCAN+rVV10 single point with band energies (10 atoms, 36 k-points, bands at 1 k-point): 6 s on 4 vCPUs (AMD EPYC).", "BoltzTraP2, band interpolation and Boltzmann transport (10 atoms, 3 bands, 624 irreducible k-points): 8 s on 4 vCPUs (AMD EPYC).", "Together these used 23 vCPU-minutes."]}}